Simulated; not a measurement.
{"series": "The ions of TiCl₃₋ₙ(NH2)ₙ, in the gas", "what_changes": "the number of Cl ligands that NH2 replaces, n", "about": "These values are gathered from the members' own records, and the series may have further members that aren't given here. A pair of members is compared in the methods that have both. The methods disagree on it if two put it in opposite orders, each by more than any stated margin, and it's otherwise too close to tell if one is within that margin. Signs are counted likewise. A percentage is null where the mean size is within the margin. Agreement between methods doesn't show that they're right.", "quantities": [{"quantity": "the vertical ionisation energy, in eV", "methods_and_checks": ["Single points in PySCF, in a triple-zeta basis with diffuse functions (quadruple zeta for CCSD(T)), on ωB97X-D3(BJ) structures, with a shared spin–orbit shift and, unless the value is vertical, zero-point energy. A member may never have been made. The check that follows covers only the members that are marked as within it. On 24 measured vertical ionisation energies of transition metals' compounds (d⁰ and d¹⁰ halides and oxides, metallocenes and two carbonyls), ωB97M-V is off by a mean of 0.22 eV (2.3%), which passes the limit of 5% that was set beforehand, as do its trends."], "members": [{"member": "TiCl3", "note": "It's within the check. CCSD(T) is unsure, since its triples move it by 0.82 eV for this value.", "ωB97M-V": 9.45, "PBE0-D3(BJ)": 9.24, "r²SCAN-D4": 8.87, "B2GP-PLYP-D3(BJ)": 8.96, "CCSD(T)": 9.1}, {"member": "TiCl2(NH2)", "note": "CCSD(T) is unsure, since its triples move it by 0.71 eV for this value.", "ωB97M-V": 8.49, "PBE0-D3(BJ)": 8.32, "r²SCAN-D4": 8.0, "B2GP-PLYP-D3(BJ)": 8.06, "CCSD(T)": 8.17}, {"member": "TiCl(NH2)2", "note": "CCSD(T) is unsure, since its triples move it by 0.63 eV for this value.", "ωB97M-V": 7.58, "PBE0-D3(BJ)": 7.43, "r²SCAN-D4": 7.14, "B2GP-PLYP-D3(BJ)": 7.19, "CCSD(T)": 7.3}, {"member": "Ti(NH2)3", "ωB97M-V": 6.68, "PBE0-D3(BJ)": 6.55, "r²SCAN-D4": 6.3, "B2GP-PLYP-D3(BJ)": 6.35, "CCSD(T)": 6.48}], "agreement": {"margin": 0.05, "all methods": {"on_each_member's_sign": {"agree": 4, "disagree": 0}, "on_each_pair's_order": {"agree": 6, "disagree": 0}}, "PBE0-D3(BJ) against ωB97M-V": {"on_each_member's_sign": {"agree": 4, "disagree": 0}, "on_each_pair's_order": {"agree": 6, "disagree": 0}, "mean_difference": -0.165, "mean_absolute_difference_as_percent_of_the_mean_size": 2.0, "mean_absolute_difference_in_changes_between_members_as_percent_of_their_mean_size": 2.8}, "r²SCAN-D4 against ωB97M-V": {"on_each_member's_sign": {"agree": 4, "disagree": 0}, "on_each_pair's_order": {"agree": 6, "disagree": 0}, "mean_difference": -0.473, "mean_absolute_difference_as_percent_of_the_mean_size": 5.9, "mean_absolute_difference_in_changes_between_members_as_percent_of_their_mean_size": 7.0}, "B2GP-PLYP-D3(BJ) against ωB97M-V": {"on_each_member's_sign": {"agree": 4, "disagree": 0}, "on_each_pair's_order": {"agree": 6, "disagree": 0}, "mean_difference": -0.41, "mean_absolute_difference_as_percent_of_the_mean_size": 5.1, "mean_absolute_difference_in_changes_between_members_as_percent_of_their_mean_size": 5.6}, "CCSD(T) against ωB97M-V": {"on_each_member's_sign": {"agree": 4, "disagree": 0}, "on_each_pair's_order": {"agree": 6, "disagree": 0}, "mean_difference": -0.287, "mean_absolute_difference_as_percent_of_the_mean_size": 3.6, "mean_absolute_difference_in_changes_between_members_as_percent_of_their_mean_size": 5.3}}}, {"quantity": "the adiabatic ionisation energy, in eV", "methods_and_checks": ["Single points in PySCF, in a triple-zeta basis with diffuse functions (quadruple zeta for CCSD(T)), on ωB97X-D3(BJ) structures, with a shared spin–orbit shift and, unless the value is vertical, zero-point energy. A member may never have been made. Each ion has the lowest form that any start reached. Other isomers weren't searched for, and may lie lower. The check that follows covers only the members that are marked as within it. On 23 measured adiabatic ionisation energies of transition metals' compounds (small oxides, carbonyls, Cp compounds and three monofluorides), ωB97M-V is off by a mean of 0.22 eV (2.9%), which passes the limit of 5% that was set beforehand, as do its trends."], "members": [{"member": "TiCl3", "note": "CCSD(T) is unsure, since its triples move it by 0.73 eV for this value.", "ωB97M-V": 9.18, "PBE0-D3(BJ)": 8.98, "r²SCAN-D4": 8.67, "B2GP-PLYP-D3(BJ)": 8.76, "CCSD(T)": 8.86}, {"member": "TiCl2(NH2)", "ωB97M-V": 8.26, "PBE0-D3(BJ)": 8.1, "r²SCAN-D4": 7.83, "B2GP-PLYP-D3(BJ)": 7.91, "CCSD(T)": 8.0}, {"member": "TiCl(NH2)2", "ωB97M-V": 7.37, "PBE0-D3(BJ)": 7.23, "r²SCAN-D4": 7.0, "B2GP-PLYP-D3(BJ)": 7.08, "CCSD(T)": 7.17}, {"member": "Ti(NH2)3", "ωB97M-V": 6.49, "PBE0-D3(BJ)": 6.37, "r²SCAN-D4": 6.19, "B2GP-PLYP-D3(BJ)": 6.26, "CCSD(T)": 6.39}], "agreement": {"margin": 0.05, "all methods": {"on_each_member's_sign": {"agree": 4, "disagree": 0}, "on_each_pair's_order": {"agree": 6, "disagree": 0}}, "PBE0-D3(BJ) against ωB97M-V": {"on_each_member's_sign": {"agree": 4, "disagree": 0}, "on_each_pair's_order": {"agree": 6, "disagree": 0}, "mean_difference": -0.155, "mean_absolute_difference_as_percent_of_the_mean_size": 2.0, "mean_absolute_difference_in_changes_between_members_as_percent_of_their_mean_size": 2.9}, "r²SCAN-D4 against ωB97M-V": {"on_each_member's_sign": {"agree": 4, "disagree": 0}, "on_each_pair's_order": {"agree": 6, "disagree": 0}, "mean_difference": -0.402, "mean_absolute_difference_as_percent_of_the_mean_size": 5.1, "mean_absolute_difference_in_changes_between_members_as_percent_of_their_mean_size": 7.7}, "B2GP-PLYP-D3(BJ) against ωB97M-V": {"on_each_member's_sign": {"agree": 4, "disagree": 0}, "on_each_pair's_order": {"agree": 6, "disagree": 0}, "mean_difference": -0.323, "mean_absolute_difference_as_percent_of_the_mean_size": 4.1, "mean_absolute_difference_in_changes_between_members_as_percent_of_their_mean_size": 7.0}, "CCSD(T) against ωB97M-V": {"on_each_member's_sign": {"agree": 4, "disagree": 0}, "on_each_pair's_order": {"agree": 6, "disagree": 0}, "mean_difference": -0.22, "mean_absolute_difference_as_percent_of_the_mean_size": 2.8, "mean_absolute_difference_in_changes_between_members_as_percent_of_their_mean_size": 8.0}}}, {"quantity": "the adiabatic electron affinity, in eV", "methods_and_checks": ["Single points in PySCF, in a triple-zeta basis with diffuse functions (quadruple zeta for CCSD(T)), on ωB97X-D3(BJ) structures, with a shared spin–orbit shift and, unless the value is vertical, zero-point energy. A member may never have been made. Each ion has the lowest form that any start reached. Other isomers weren't searched for, and may lie lower. The check that follows covers only the members that are marked as within it. On 36 measured adiabatic electron affinities of transition metals' compounds (mostly oxides and carbonyls, with only two halides), ωB97M-V is off by a mean of 0.20 eV (9.8%), which passes the limit of 12% that was set beforehand, as do its trends."], "members": [{"member": "TiCl3", "ωB97M-V": 2.18, "PBE0-D3(BJ)": 2.04, "r²SCAN-D4": 1.84, "B2GP-PLYP-D3(BJ)": 2.0, "CCSD(T)": 1.96}, {"member": "TiCl2(NH2)", "ωB97M-V": 1.32, "PBE0-D3(BJ)": 1.23, "r²SCAN-D4": 1.08, "B2GP-PLYP-D3(BJ)": 1.18, "CCSD(T)": 1.16}, {"member": "TiCl(NH2)2", "note": "The singlet of TiCl(NH2)2⁻ lies too close to its triplet to be sure of its spin.", "ωB97M-V": 0.57, "PBE0-D3(BJ)": 0.52, "r²SCAN-D4": 0.41, "B2GP-PLYP-D3(BJ)": 0.48, "CCSD(T)": 0.48}, {"member": "Ti(NH2)3", "note": "In ωB97M-V the anion lies above the neutral and a free electron, so it's at best metastable. The methods disagree on the spin of Ti(NH2)3⁻: the triplet is lower in PBE0-D3(BJ) and B2GP-PLYP-D3(BJ), by up to 0.10 eV. The relaxed Ti(NH2)3⁻ is taken as the singlet in every method. Ti(NH2)3⁻ holds its electron so weakly that more diffuse functions might bind it markedly more. Its own record has more doubts.", "ωB97M-V": -0.14, "PBE0-D3(BJ)": -0.21, "r²SCAN-D4": -0.15, "B2GP-PLYP-D3(BJ)": -0.22, "CCSD(T)": -0.06}], "agreement": {"margin": 0.05, "all methods": {"on_each_member's_sign": {"agree": 4, "disagree": 0}, "on_each_pair's_order": {"agree": 6, "disagree": 0}}, "PBE0-D3(BJ) against ωB97M-V": {"on_each_member's_sign": {"agree": 4, "disagree": 0}, "on_each_pair's_order": {"agree": 6, "disagree": 0}, "mean_difference": -0.0875, "mean_absolute_difference_as_percent_of_the_mean_size": 8.3, "mean_absolute_difference_in_changes_between_members_as_percent_of_their_mean_size": 3.8}, "r²SCAN-D4 against ωB97M-V": {"on_each_member's_sign": {"agree": 4, "disagree": 0}, "on_each_pair's_order": {"agree": 6, "disagree": 0}, "mean_difference": -0.188, "mean_absolute_difference_as_percent_of_the_mean_size": 17.8, "mean_absolute_difference_in_changes_between_members_as_percent_of_their_mean_size": 13.9}, "B2GP-PLYP-D3(BJ) against ωB97M-V": {"on_each_member's_sign": {"agree": 4, "disagree": 0}, "on_each_pair's_order": {"agree": 6, "disagree": 0}, "mean_difference": -0.123, "mean_absolute_difference_as_percent_of_the_mean_size": 11.6, "mean_absolute_difference_in_changes_between_members_as_percent_of_their_mean_size": 4.5}, "CCSD(T) against ωB97M-V": {"on_each_member's_sign": {"agree": 4, "disagree": 0}, "on_each_pair's_order": {"agree": 6, "disagree": 0}, "mean_difference": -0.0975, "mean_absolute_difference_as_percent_of_the_mean_size": 13.1, "mean_absolute_difference_in_changes_between_members_as_percent_of_their_mean_size": 12.6}}}, {"quantity": "the peak of the total cross section for ionisation by electrons, in Å²", "methods_and_checks": ["The binary-encounter-Bethe (BEB) model, on PySCF's Hartree–Fock orbitals with its threshold moved to DFT's ionisation energy, or on G₀W₀'s levels from ωB97X-D3(BJ). Both have core potentials beyond Ne. On 1 measured peak cross section of a transition metal's compound, BEB on Hartree–Fock's levels is off by 0.30 Å² (2.0%), but that is too few to judge."], "members": [{"member": "TiCl3", "BEB on Hartree–Fock's levels": 12.0, "BEB on G₀W₀'s levels": 13.5}, {"member": "TiCl2(NH2)", "BEB on Hartree–Fock's levels": 11.9, "BEB on G₀W₀'s levels": 13.3}, {"member": "TiCl(NH2)2", "BEB on Hartree–Fock's levels": 11.8, "BEB on G₀W₀'s levels": 13.3}, {"member": "Ti(NH2)3", "BEB on Hartree–Fock's levels": 11.7, "BEB on G₀W₀'s levels": 13.3}], "agreement": {"BEB on G₀W₀'s levels against BEB on Hartree–Fock's levels": {"on_each_member's_sign": {"agree": 4, "disagree": 0}, "on_each_pair's_order": {"agree": 3, "disagree": 0, "too_close_to_tell": 3}, "mean_difference": 1.5, "mean_absolute_difference_as_percent_of_the_mean_size": 12.7, "mean_absolute_difference_in_changes_between_members_as_percent_of_their_mean_size": 60.0}}}, {"quantity": "the mean static electronic polarisability, in Å³", "methods_and_checks": ["ωB97M-V without its VV10 term, in PySCF, with all electrons in x2c-TZVPPall and diffuse functions. The polarisability is the electronic part alone, from the dipole in small static fields. The check that follows covers only the members that are marked as within it. On 16 measured polarisabilities (of hydrides, halides, three metallocenes and OsO4), ωB97M-V is off by a mean of 0.31 Å³ (3.6%), which passes the limit of 6% that was set beforehand, as do its trends."], "members": [{"member": "TiCl3", "ωB97M-V": 11.4}, {"member": "TiCl2(NH2)", "ωB97M-V": 10.9}, {"member": "TiCl(NH2)2", "ωB97M-V": 10.5}, {"member": "Ti(NH2)3", "ωB97M-V": 10.2}]}]}